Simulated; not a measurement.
{"formula": "YGaO3", "space_group": "C2/c", "property": "refractive index and optical absorption", "method": {"name": "r²SCAN by independent particles, moved to HSE06's gap, without excitons, local fields, phonons or spin–orbit coupling", "program": "dft", "known_error": "In our tests on 54 crystals with direct gaps over 1.2 eV, it missed the refractive index measured below the gap by 3% on average, while Abbe numbers were about a quarter too high, and absorption near the edge was often only half the measured."}, "notes": ["The remaining notes are on the crystal's structure and ground state.", "Another structure of this formula, one from the Materials Project in space group P6_3cm, lies 17 meV per atom below the crystal.", "The gap in r²SCAN is typically 20 to 30% too narrow, by our tests."], "caution": "The crystal's structure or ground state is in some doubt; see the notes after the results.", "structure": {"cell": {"a": 10.177, "b": 9.454, "c": 5.655, "beta": 101.61}, "sites": [["Y", "4e", 0, 0.0973, 0.25], ["Y", "4e", 0, 0.6925, 0.25], ["Ga", "8f", 0.2041, 0.4068, 0.2843], ["O", "8f", 0.1115, 0.1013, 0.6377], ["O", "8f", 0.1196, 0.258, 0.1169], ["O", "8f", 0.1442, 0.4416, 0.5726]], "relaxed_in": "r²SCAN", "starting_structure": "a calculated one from the Alexandria database"}, "values": {"refractive_index_at_long_wavelengths": 1.84, "electronic_permittivity": 3.37, "refractive_index_at_589_nm": 1.86, "refractive_index_at_589_nm_by_polarisation": {"at 4° from a": 1.84, "along b": 1.85, "nearly perpendicular to the ab plane": 1.89}, "birefringence_at_long_wavelengths": 0.052, "birefringence_at_589_nm": 0.055, "abbe_number": 46, "onset_of_direct_absorption_at_1_per_μm_eV": 5.35, "onset_above_band_gap_eV": 0.25, "onset_of_direct_absorption_at_10_per_μm_eV": 6.08, "direct_absorption_at_589_nm_per_μm": 0, "efficiency_of_an_ideal_solar_cell_0.5_μm_thick_by_direct_absorption_percent": 0.0}, "ground_state": {"method": "r²SCAN", "program": "dft", "energy_above_hull_meV_per_atom": 55, "magnetic_order": "none"}, "notes_on_the_results": {"notes": ["Every transition is moved up by 1.07 eV, which makes the least direct gap 5.27 eV, as in HSE06. The band gap in HSE06 is 5.10 eV, and without phonons nothing is absorbed between the two.", "The transition across r²SCAN's least direct gap, at Γ, is allowed: its Kane energy 2|p|²/m is 1.71 eV, as a mean over polarisations.", "Some polarisation reaches 1 per μm at 5.28 eV, and at 5.56 eV all of them do, a spread of 0.28 eV. The first polarisation lies at 8° from a and the last at 22° from c, 87° apart.", "Up to 12 eV, the mean ε₂, smoothed, has a peak of 4.4 at 8.4 eV.", "The onsets share the error of HSE06's gap. In our tests on crystals other than halides to which it gave 4 to 6 eV, HSE06 missed 14 measured band gaps by 0.4 eV on average, nearly always too narrow, and 28 edges of absorption by as much, either way.", "The remaining notes are on the crystal's structure and ground state.", "Another structure of this formula, one built by analogy in space group Pnma, lies 24 meV per atom below the crystal."]}, "run_times": {"this_property": ["HSE06 single point with band energies (20 atoms, 24 k-points, bands at 3 k-points): 25 s on 16 vCPUs (AMD EPYC).", "r²SCAN single point with independent-particle optics, 2 runs (20 atoms, 64 k-points): 31 s (1 k-point for the optics, 55 empty bands) and 9.3 min (79 empty bands) on 4 vCPUs (AMD EPYC).", "Together these used 46 vCPU-minutes."]}}